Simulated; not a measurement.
{"material": "amorphous Ge₈Se₉₂", "nominal_atomic_percent": {"Ge": 8.0, "Se": 92.0}, "how_its_cells_were_made": "A learned potential (a NEP) cooled 6 melts of about 100 atoms (starting temperature 1200 K) at 0.7 K/ps, under 0.3 GPa, and another, PET-MAD, annealed them. VASP, in r²SCAN+rVV10 without spin, then relaxed each glass's atoms and volume at 0 K. The melts were cooled under a load, which was chosen to bring six trial glasses near their measured densities. So fast a quench leaves more disorder than a real glass has, and the composition may really crystallise or unmix.", "cell": "Number 1 of 6. One cell's values scatter about the glass's.", "atoms_in_the_cell": {"Ge": 8, "Se": 92}, "structure": {"method": "A learned potential's quench, last relaxed in r²SCAN+rVV10 by our DFT code.", "cubic_cell_side_angstrom": 14.563, "positions_angstrom": {"Ge": [[1.62, 0.37, 4.29], [9.94, 14.33, 4.97], [4.65, 5.59, 1.14], [1.41, 10.52, 10.4], [5.7, 8.64, 3.25], [10.4, 13.46, 1.54], [1.41, 3.42, 7.89], [3.63, 11.52, 2.72]], "Se": [[14.1, 5.58, 13.36], [13.78, 2.93, 10.38], [5.06, 7.05, 13.84], [10.96, 7.4, 12.54], [0.26, 14.13, 6.05], [5.48, 12.04, 10.73], [10.65, 1.67, 3.83], [2.48, 4.62, 0.85], [5.18, 2.73, 10.89], [9.19, 9.21, 2.51], [5.45, 7.88, 6.99], [10.58, 12.42, 3.67], [13.64, 3.78, 8.19], [3.49, 6.06, 12.31], [5.95, 11.37, 7.06], [10.47, 7.48, 1.56], [8.79, 0.75, 13.57], [8.42, 12.24, 0.98], [2.42, 3.6, 5.73], [9.09, 7.99, 7.38], [6.47, 5.95, 7.79], [2.18, 7.05, 8.49], [13.96, 11.7, 9.78], [0.78, 6.33, 3.82], [9.43, 6.63, 14.16], [3.18, 3.95, 13.26], [3.93, 10.29, 0.71], [9.69, 1.16, 1.62], [9.67, 4.9, 9.38], [9.97, 5.42, 4.72], [8.64, 9.8, 12.86], [7.84, 8.38, 4.28], [4.5, 6.56, 3.29], [0.33, 10.13, 14.51], [9.36, 13.92, 8.44], [1.96, 1.44, 9.16], [2.83, 10.34, 8.61], [12.19, 5.47, 12.01], [2.05, 13.84, 11.51], [4.69, 13.64, 2.54], [10.5, 10.71, 9.9], [4.24, 10.06, 4.49], [9.29, 1.28, 9.74], [6.45, 4.55, 11.68], [1.04, 13.94, 2.2], [10.96, 0.7, 11.35], [1.32, 11.83, 3.19], [13.69, 5.98, 5.49], [8.77, 4.21, 11.44], [0.96, 2.68, 4.15], [13.18, 5.32, 0.97], [7.18, 8.83, 11.29], [0.46, 10.25, 6.41], [2.74, 4.87, 9.22], [9.44, 11.76, 11.8], [13.19, 10.99, 5.2], [0.66, 8.57, 3.27], [12.54, 10.03, 10.75], [11.07, 8.51, 6.25], [5.51, 0.24, 8.3], [1.73, 8.64, 13.36], [12.94, 13.65, 13.22], [3.21, 0.48, 13.14], [1.48, 12.29, 7.24], [3.25, 7.16, 6.43], [5.4, 0.9, 12.39], [6.5, 2.35, 8.23], [8.94, 5.06, 2.67], [11.38, 10.85, 6.69], [7.11, 11.65, 9.2], [2.3, 11.59, 12.37], [4.01, 0.02, 4.59], [7.6, 14.25, 5.19], [12.14, 4.36, 4.82], [13.42, 1.64, 1.3], [7.14, 3.38, 2.96], [6.16, 9.63, 1.14], [12.43, 12.56, 0.62], [7.63, 13.35, 13.62], [13.69, 8.8, 1.46], [11.2, 14.26, 7.0], [5.13, 9.81, 11.74], [0.67, 8.38, 11.27], [14.36, 0.94, 13.88], [11.89, 3.39, 0.81], [3.27, 0.31, 7.54], [9.8, 7.29, 9.54], [6.36, 3.9, 0.83], [6.48, 4.81, 5.66], [13.01, 0.71, 10.17], [7.64, 11.86, 5.58], [7.73, 2.93, 6.25]]}}, "density": {"method": "The volume that VASP's r²SCAN+rVV10 gave after the learned potential's quench.", "known_error": "It was about 4% under the measured density in 32 chalcogenide glasses and films.", "g_per_cm3": 4.22}, "thermal_conductivity": {"method": "Calculated by the harmonic theory of Allen and Feldman, in r²SCAN+rVV10 without spin, by our plane-wave PAW DFT code. That relaxed the cell's atoms again at its volume, to 0.003 eV/Å, and found its force constants by perturbation theory, at 300 eV and Γ. They were interpolated to 4×4×4 wavevectors. The long-ranged forces of the Born charges are left out in this cell, where the filled and empty levels at that k-point, which may be a defect's, lie within 0.5 eV, and the levels there are smeared by 0.05 eV. A mode's diffusivity sums its couplings to the others by the heat flux, and we gave that sum's delta function a Gaussian's standard deviation of 0.35 meV, which is four spacings of the lower half of the modes. The modes have Bose–Einstein statistics, and the structure is frozen at every temperature. Anharmonicity, the long free paths of sound waves, any electrons' heat and a film's interfaces are left out.", "known_error": "It usually reads low, and it failed its check on changes. For about 35 chalcogenide glasses and films at room temperature, it gave a median of about 0.75 of the measured value, and 0.6 to 1.15 for eight in ten. Most bulk selenides read about 0.7, as did Ge₂Sb₂Te₅, the best-measured film, while one laboratory's films and two Te-rich glasses mostly read high. It followed the changes among bulk Ge–Ga–Se glasses, but among like tellurides it did worse than assuming none. Other temperatures are unchecked, and many such glasses soften or crystallise below 600 K.", "at_300_k_w_per_m_k": 0.139, "along_x_y_and_z_at_300_k_w_per_m_k": [0.133, 0.142, 0.141], "by_temperature_w_per_m_k": {"100 K": 0.128, "150 K": 0.134, "200 K": 0.137, "250 K": 0.138, "300 K": 0.139, "400 K": 0.139, "500 K": 0.14, "600 K": 0.14}}, "run_times": ["r²SCAN+rVV10 relaxation, perturbation theory and Allen–Feldman sums in our DFT code (100 atoms): 1,104 s on 16 vCPUs (AMD EPYC)."]}